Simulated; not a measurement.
{"formula": "Li3TcH7", "space_group": "P1", "property": "effective masses", "method": {"name": "r²SCAN without spin–orbit coupling or phonons, as the bare bands' conductivity masses, averaged over each edge's carriers at 300 K", "program": "The DFT code and BoltzTraP2 26.3.1"}, "notes": ["A carrier's mass is the harmonic mean over directions.", "The distance to the next band is the least at one k-point, among the states within 0.1 eV of the edge.", "The moments are held in their order, which a real crystal may have lost at 300 K. Another order, even of nearly the same energy, can halve or double a heavy mass.", "The remaining notes are on the crystal's structure and ground state.", "r²SCAN can choose the wrong magnetic order, or give one to a crystal that really has none."], "caution": "Some of these results are doubtful; see the notes after them.", "structure": {"cell": {"a": 4.621, "b": 4.951, "c": 4.959, "alpha": 116.44, "beta": 94.62, "gamma": 114}, "sites": [["Li", "1a", 0, 0, 0], ["Li", "1a", 0.2031, 0.4737, 0.7586], ["Li", "1a", 0.6698, 0.4884, 0.3006], ["Tc", "1a", 0.38, 0.9449, 0.4964], ["H", "1a", 0.0335, 0.9733, 0.3918], ["H", "1a", 0.0856, 0.7163, 0.605], ["H", "1a", 0.2028, 0.5167, 0.1933], ["H", "1a", 0.3881, 0.2221, 0.8547], ["H", "1a", 0.4099, 0.9779, 0.1745], ["H", "1a", 0.6029, 0.8607, 0.7149], ["H", "1a", 0.6912, 0.3585, 0.6473]], "relaxed_in": "r²SCAN", "starting_structure": "a calculated one from the Alexandria database"}, "values": {"electron_mass_mₑ": 3.2, "electron_masses_by_direction_mₑ": {"at 26° from b": 1.7, "at 4° from c": 3.5, "at 4° from the normal to the bc plane": 23}, "electron_density_of_states_mass_mₑ": 5.1, "effective_density_of_conduction_states_at_300_K_per_cm3": 2.9e+20, "distance_to_the_next_conduction_band_of_its_spin_eV": 1.81, "hole_mass_mₑ": 7.1, "hole_masses_by_direction_mₑ": {"at 18° from b": 4.7, "at 19° from the normal to the ab plane": 6.9, "at 10° from the normal to the bc plane": 16}, "hole_density_of_states_mass_mₑ": 8.6, "effective_density_of_valence_states_at_300_K_per_cm3": 6.3e+20, "distance_to_the_next_valence_band_of_its_spin_eV": 0.12}, "ground_state": {"method": "r²SCAN", "program": "dft", "energy_above_hull_meV_per_atom": 78, "magnetic_order": "antiferromagnetic"}, "notes_on_the_results": {"notes": ["HSE06 puts a band edge in another valley, so the masses may differ from these.", "The gap of these bands, 0.99 eV, is well under HSE06's, 1.90, so their edges may be other states than the real ones, or have other shapes.", "The magnetic cell is twice as large as the crystal's primitive cell. That folds the bands, so the next band can be the same one, brought from another wavevector.", "The remaining notes are on the crystal's structure and ground state.", "The crystal's relaxation began in space group Cm with 11 atoms in the primitive cell, and didn't keep that symmetry.", "Against the structure on which the magnetic orders were first compared, the lowest one's relaxation strains the crystal by up to 1.8% and shifts atoms by up to 0.37 Å.", "Where a spin is spread over several atoms, as here, the gap in r²SCAN was typically about half of HSE06's in our tests."], "on_the_method": {"known_error": "We have no test on magnets or on bands as narrow as its electrons' and holes', whose masses depend strongly on the functional, and whose real carriers often hop as small polarons."}}, "run_times": {"this_property": ["r²SCAN single point with band energies, 6 runs (22 atoms, 224 k-points, spin-polarised): from 8 s (bands at 1 k-point) to 61 s (bands at 320 k-points) on 16 vCPUs, summing to 3.2 min.", "BoltzTraP2, band interpolation and Boltzmann transport (22 atoms, 8 bands, 522 irreducible k-points): 22 s on 4 vCPUs (Intel Xeon).", "Together these used 53 vCPU-minutes."]}}